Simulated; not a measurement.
{"property": "migration barrier of a dopant or an impurity", "host": "Ta", "host_structure": "bcc", "guest": "Ru", "defect": "Ru on a site of Ta, paired with a vacancy of Ta", "definition": "The highest point of the lowest path that was found on which the guest can travel without end in at least one direction, counted from the defect's lowest form (a form is a relaxed local minimum). As for diffusion in equilibrium, the path needn't pass through that form, though a guest that starts there has to get out of it first. Only paths on which the vacancy stays within 4.7 Å of the guest's site count, so the path has any way that the vacancy needs round the guest as well as their exchange. It leaves out the energy to form the vacancy.", "method": "Plane-wave PAW DFT in our DFT code, on the host's r²SCAN lattice, with the supercell fixed and all atoms free. Forms were relaxed from many starts and joined by climbing-image elastic bands, in r²SCAN at 420 eV, in 128 sites with 2×2×2 k-points. In all it took 12 relaxations and 12 bands in r²SCAN. r²SCAN's barrier is from single points on the deciding structures, at 520 eV with 4×4×4 k-points. It has no spin polarisation. There is no zero-point, thermal, spin–orbit or added dispersion term.", "known_errors": "r²SCAN missed 10 measured activation energies of solutes in Cu and Al by 0.23 eV on average (at worst 0.56 too low). No other host was checked. The search can miss a lower form or path. A second one, with other random starts and twice the effort, moved 3 of 97 barriers by over 0.1 eV. VASP, on the same structures, came within 0.02 eV of 18 r²SCAN barriers of closed-shell defects in hosts with a gap, on average, and 0.11 at worst.", "migration_barrier_eV": {"r2SCAN": 2.04}, "r2SCAN_barrier_is_for_travel": "in all three dimensions", "highest_hop_in_which_the_guest_moves": {"top_over_the_lowest_form_eV": {"r2SCAN": 2.04}, "top_over_its_own_lower_end_in_r2SCAN_as_relaxed_eV": 1.43}, "diffusion_by_thermal_vacancies": {"about": "The activation energy is the formation energy, less the binding (positive if they attract), plus the migration barrier, all in r²SCAN.", "r2SCAN_vacancy_formation_eV": 3.05, "r2SCAN_binding_of_the_lowest_pair_eV": 0.26, "r2SCAN_activation_energy_eV": 4.82}, "directions": {"about": "These are r²SCAN's as relaxed, and those by extent count from form A. Directions and planes are in the conventional cell, and stand for their equivalents, which together may span more dimensions than one path does. All but the lowest had a lighter search, and so are upper bounds.", "r2SCAN_barriers_by_extent_of_travel_eV": {"in all three dimensions": 2.01}}, "path": {"about": "Structures and energies here are r²SCAN's as relaxed, before the final single points, and energies count from form A. A letter stands for all of a form's copies by symmetry, and a hop may be taken either way. Up to five of the lowest forms are listed, with those on the path. Other atoms than those named may lie well off their sites.", "forms": {"A": {"r2SCAN_energy_eV": 0.0, "is": "Ru on a site of Ta, with a site of Ta empty 3.3 Å from its own. Nearest to the guest are 8 Ta at 2.77 to 2.78 Å and 5 Ta at 3.30 to 3.32 Å."}, "B": {"r2SCAN_energy_eV": 0.39, "is": "Ru on a site of Ta, with a site of Ta empty 4.7 Å from its own. Nearest to the guest are 8 Ta at 2.78 to 2.86 Å and 6 Ta at 3.32 to 3.34 Å."}, "C": {"r2SCAN_energy_eV": 0.58, "is": "Ru on a site of Ta, with a site of Ta empty 2.9 Å from its own. Nearest to the guest are 7 Ta at 2.72 to 2.80 Å and 6 Ta at 3.29 to 3.30 Å."}, "D": {"r2SCAN_energy_eV": 1.92, "is": "Ru between the sites, which leaves two sites empty, 2.9 Å apart. Nearest to the guest are 6 Ta at 2.72 Å."}}, "hops": [{"hop": 1, "between": ["C", "A"], "largest_moves": "Ta by 2.6 Å", "r2SCAN_energies_along_it_eV": [0.58, 0.76, 1.01, 1.15, 0.86, 0.28, 0.0]}, {"hop": 2, "between": ["C", "D"], "largest_moves": "Ru by 1.5 Å", "r2SCAN_energies_along_it_eV": [0.58, 0.85, 1.7, 2.01, 1.92], "is_the_highest": true}], "a_sequence_of_hops_that_repeats": [1, 2, 2, 1], "at_the_highest_saddle": "Nearest to the guest are 6 Ta at 2.72 to 2.79 Å and 3 Ta at 3.26 to 3.27 Å."}, "r2SCAN_as_relaxed_by_sites_in_the_supercell_eV": {"128": 2.01}, "structures": {"about": "The cells are the host's r²SCAN ones. The atoms are those within 4.5 Å of the guest, in Å from it, as r²SCAN relaxed them. The saddle needn't lie beside the lowest form.", "space_group": "Im-3m (229)", "conventional_cell_ang": [[3.305, 0.0, 0.0], [0.0, 3.305, 0.0], [0.0, 0.0, 3.305]], "supercell_ang": [[0.0, 13.219, 0.0], [13.219, 0.0, 0.0], [0.0, 0.0, -13.219]], "lowest_form": ["Ru 0.00 0.00 0.00", "Ta -1.56 -1.62 1.62", "Ta -1.56 1.62 1.62", "Ta -1.56 1.62 -1.62", "Ta -1.56 -1.62 -1.62", "Ta 1.72 1.55 1.55", "Ta 1.72 -1.55 1.55", "Ta 1.72 -1.55 -1.55", "Ta 1.72 1.55 -1.55", "Ta -3.30 0.00 0.00", "Ta 0.05 0.00 3.31", "Ta 0.05 3.31 0.00", "Ta 0.05 -3.31 0.00", "Ta 0.05 0.00 -3.31"], "highest_saddle": ["Ru 0.00 0.00 0.00", "Ta 1.04 -2.29 -1.04", "Ta 1.04 1.04 2.29", "Ta -2.29 1.04 -1.04", "Ta 2.69 -0.53 0.53", "Ta -0.53 -0.53 -2.69", "Ta -0.53 2.69 0.53", "Ta 1.04 -2.19 2.19", "Ta -2.19 -2.19 -1.04", "Ta -2.19 1.04 2.19", "Ta -2.14 -2.14 2.14", "Ta 2.61 -0.47 -2.61", "Ta 2.61 2.61 0.47", "Ta -0.47 2.61 -2.61", "Ta -0.57 -3.93 0.57", "Ta -0.57 -0.56 3.94", "Ta -3.94 -0.56 0.57"]}, "warnings_in_any_run_including_those_set_aside": {"cutoff_below_recommended": "The cutoff of 420 eV is below the recommended 500 eV."}, "run_times": ["a stretch of the search, which is many r²SCAN relaxations and elastic bands, in our DFT code, 2 runs (127 atoms): 2,783 to 6,503 s each on 32 vCPUs (AMD EPYC).", "r²SCAN single point, at the higher cutoff and on the finer mesh, in our DFT code, 2 runs (127 atoms): 449 to 549 s each on 16 vCPUs (AMD EPYC).", "r²SCAN relaxation and single point of a cell without the pair, in our DFT code, 3 runs (127 to 128 atoms): 562 to 767 s each on 16 vCPUs (AMD EPYC)."]}